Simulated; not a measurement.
{"formula": "NaYIn4S8", "space_group": "R3m", "property": "relaxed structure and formation energy", "method": {"name": "r²SCAN", "program": "dft", "known_error": "On compounds other than oxides and halides in our tests, it missed measured formation enthalpies by 0.06 eV per atom and volumes by 1.6% on average. Its competing phases and elements may have used any of our builds. Put on one zero, their energies agreed within 0.13 meV per atom in nine of ten, but about one magnetic run in fifty ended in another state."}, "notes": ["A learned potential took the relaxation's first steps, and DFT finished it. No distortion of lower symmetry was looked for, except any that an order of spins or orbitals brings, so the crystal may be unstable against one.", "The hull is built from a list of measured and predicted phases of these elements, in the same method. Most of those were relaxed by a learned potential and then loosely by DFT, which in a few left the potential's cell as it was.", "In our tests the cohesive energies of 22 transition metals missed by 0.4 eV per atom on average, and a compound carries its elements' errors in proportion.", "A label such as In1 counts that element's sites, in the structure's order.", "The formation energy is relative to bcc Na, hcp Y (ferromagnetic in r²SCAN, unlike the real metal; the moments lower that metal by about 40 meV per Y atom), tetragonal In and orthorhombic S₈.", "Our list of phases has no other structure of this formula, so none was compared."], "values": {"formation_energy_eV_per_atom": -1.11, "energy_above_hull_meV_per_atom": 51, "cohesive_energy_eV_per_atom": 3.85, "band_gap_eV": 1.04, "gap_is_direct": true, "least_direct_gap_eV": 1.04, "density_g_per_cm3": 4.06, "volume_Å3_per_atom": 24.17, "magnetic_order": "none", "dimensions_of_bonding": 3, "is_polar": true, "nearest_neighbours_Å": {"In–S": 2.52, "Na–S": 2.57, "Y–S": 2.67}, "neighbours": {"Na": "4 S (3 at 2.57 and 1 at 2.59 Å) [NaS₄ tetrahedron, angles 106 to 113°]", "Y": "6 S (3 at 2.67 and 3 at 2.80 Å) [YS₆ octahedron, angles 82 to 95°]", "In1": "4 S (3 at 2.52 and 1 at 2.62 Å) [InS₄ tetrahedron]", "In2": "6 S at 2.56 to 2.75 Å [InS₆ octahedron, angles 83 to 95°]", "S1": "3 In at 2.57 Å and 1 Na at 2.59 Å", "S2": "4 In (1 at 2.62 and 3 at 2.74 Å)", "S3": "3 In (1 at 2.52 and 2 at 2.75 Å) and 1 Y at 2.80 Å", "S4": "2 In at 2.56 Å, 1 Na at 2.57 Å and 1 Y at 2.67 Å"}, "shortest_distances_of_other_pairs_Å": {"In–In": 3.7, "Y–In": 3.72}, "lowest_mixture_of_other_formulas": [{"formula": "In2S3", "space_group": "I4_1/amd", "share_of_atoms": 0.714, "formation_energy_eV_per_atom": -0.767, "structure_is_from": "the Materials Project"}, {"formula": "NaYS2", "space_group": "R-3m", "share_of_atoms": 0.286, "formation_energy_eV_per_atom": -2.146, "structure_is_from": "the Materials Project"}], "energy_above_that_mixture_meV_per_atom": 51}, "structure": {"cell": {"a": 7.791, "c": 19.314}, "sites": [["Na", "3a", 0, 0, 0], ["Y", "3a", 0, 0, 0.3657], ["In", "3a", 0, 0, 0.7489], ["In", "9b", 0.1584, 0.8416, 0.2082], ["S", "3a", 0, 0, 0.1339], ["S", "3a", 0, 0, 0.6134], ["S", "9b", 0.1575, 0.8425, 0.4599], ["S", "9b", 0.1759, 0.8241, 0.9485]], "relaxed_in": "r²SCAN", "before_relaxation": {"source": "a calculated one from the Alexandria database", "space_group": "R3m", "cell": {"a": 7.859, "c": 19.464}, "sites": [["Na", "3a", 0, 0, 0], ["Y", "3a", 0, 0, 0.3652], ["In", "3a", 0, 0, 0.7491], ["In", "9b", 0.1582, 0.8418, 0.2083], ["S", "3a", 0, 0, 0.1341], ["S", "3a", 0, 0, 0.6127], ["S", "9b", 0.1568, 0.8432, 0.4595], ["S", "9b", 0.1762, 0.8238, 0.9487]]}}, "notes_on_the_results": {"notes": ["Through its 4 S, Na shares corners with 3 Y and 9 In. Through its 6 S, Y shares edges with 6 In, and corners with 3 Na and 3 In. Through its 4 S, In1 shares corners with 3 Y and 9 In (In–S–In 120 to 121°). Through its 6 S, In2 shares edges with 2 Y and 4 In, and corners with 3 Na and 3 In (In–S–In 120 to 121°).", "No moments survive from a start with parallel spins.", "The band gap is direct, at Γ. The valence bands are as high at a point near k = (0.19, 0, 0.79), to within 0.01 eV. Here k is in the reciprocal axes of the conventional cell.", "At its size, the gap in r²SCAN is typically 20 to 40% too narrow, by our tests, and can be under half the real one."]}, "run_times": {"relaxation_and_ground_state": ["The learned potential PET-MAD, first guess at the structure, which DFT may not use (14 atoms): 14 s on 4 vCPUs (AMD EPYC).", "r²SCAN single point, 2 runs (14 atoms): 11 s (5×5×5 k-mesh) and 29 s (3×3×3 k-mesh, spin-polarised) on 4 vCPUs (Intel Xeon).", "r²SCAN relaxation (14 atoms, 3×3×3 k-mesh, 5 steps): 24 s on 4 vCPUs (Intel Xeon).", "r²SCAN single point with band energies, 3 runs (14 atoms, 3×3×3 k-mesh): from 18 s (bands at 11 k-points) to 33 s (bands at 33 k-points) on 4 vCPUs (Intel Xeon), summing to 70 s.", "Together these used 9.9 vCPU-minutes."]}}